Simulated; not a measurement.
{"formula": "Na2C2", "space_group": "I4_1/acd", "property": "spin–orbit splittings at the band edges", "method": {"name": "r²SCAN with spin–orbit coupling", "program": "dft", "known_error": "In our tests on 11 semiconductors with no atom heavier than tellurium, r²SCAN's split-off energies were typically 5% under the measured ones (in Carrier and Wei, arXiv:cond-mat/0403409), while its gaps are usually too narrow, and its spin splittings have had only one test against measurement (Sakano et al., arXiv:1205.3005)."}, "notes": ["The bands, and so the gap, were made self-consistent with spin–orbit coupling, with no atom moved.", "The crystal has an inversion, which with time reversal keeps every level twofold, so no band's spins are split.", "Coordinates of k are in the reciprocal axes of the conventional cell.", "The remaining notes are on the crystal's structure and ground state.", "The gap in r²SCAN is typically 20 to 30% too narrow, by our tests."], "structure": {"origin_choice": 2, "cell": {"a": 6.721, "c": 12.523}, "sites": [["Na", "16e", 0.1864, 0, 0.25], ["C", "16f", 0.0659, 0.3159, 0.125]], "relaxed_in": "r²SCAN", "starting_structure": "a measured one from the Crystallography Open Database"}, "values": {"r²SCAN_gap_without_the_coupling_eV": 3.7, "r²SCAN_gap_with_the_coupling_eV": 3.7, "valence_top_at": "Γ", "conduction_bottom_at": "zone-boundary point k = (0, 0, 1)", "valence_spin_splitting_meV": 0, "valence_spin_splitting_coefficient_α_eV_Å": 0, "conduction_spin_splitting_meV": 0, "conduction_spin_splitting_coefficient_α_eV_Å": 0}, "ground_state": {"method": "r²SCAN", "program": "dft", "energy_above_hull_meV_per_atom": 115, "magnetic_order": "none"}, "notes_on_the_results": {"notes": ["Without the coupling, the valence edge at Γ has three levels within 293 meV. With it, the second pair of levels there lies 234 meV lower than the first, and the third 293 meV lower. The closest fit to one threefold level has a split-off energy of under 1 meV. That doesn't count as a value, since unrelated levels can fit so small an energy by chance.", "Without the coupling, the conduction edge isn't a threefold level that lies clear of the other bands, so it gets no split-off energy."]}, "run_times": {"this_property": ["r²SCAN+SOC single point with band energies (16 atoms, 32 k-points, with a search for the band edges over many further k-points): 11 s on 16 vCPUs (AMD EPYC)."]}}